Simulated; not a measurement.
{"formula": "Fe2NiIr", "space_group": "Pmmm", "property": "optical response and colour of a metal", "method": {"name": "r²SCAN", "program": "dft", "known_error": "In our tests on 21 metals, its reflectance near 633 nm missed the measured one by 4 percentage points in the median, but by 19 to 28 in copper, TiN and AuAl₂, and in an earlier test by 38 in VN."}, "notes": ["The spectrum is that of independent particles, without local fields or spin–orbit coupling. The free electrons' damping isn't calculated, but taken as 0.1 eV. The transitions between bands are smeared by 0.1 eV, and their lifetimes, which would smooth peaks and dips, are left out.", "A reflectance is a flat surface's at normal incidence, and the colour is that of its mirror reflection in daylight. They and ε are means over polarisations. The film is free-standing and has that mean ε, and the sunlight is AM1.5G. The sphere is far smaller than the wavelength, and a value for a range is a mean over photon energy.", "These are the figures of the magnetic order that is given, and can change much with that order. The plasma energy and colour can be far off if the moments are false.", "The lowest plasmon is taken as the first energy at which ε₁ rises through zero with an ε₂ under 2, or under 5 if that zero is sharp.", "The remaining notes are on the crystal's structure and ground state.", "r²SCAN puts the magnetic metals Cr, Fe and Co too low in energy beside many of their compounds, so one that has been made can seem unstable, most of all where that element is among its competing phases.", "r²SCAN can give a metal moments that are too large, or that the real one lacks, and can choose the wrong order."], "structure": {"cell": {"a": 2.767, "b": 3.39, "c": 5.351}, "sites": [["Fe", "2q", 0, 0, 0.2453], ["Ni", "1f", 0.5, 0.5, 0], ["Ir", "1h", 0.5, 0.5, 0.5]], "relaxed_in": "r²SCAN", "starting_structure": "a calculated one from the Alexandria database"}, "values": {"unscreened_plasma_energy_of_free_electrons_eV": 3.69, "least_unscreened_plasma_energy_over_polarisations_eV": 2.4, "polarisation_of_plasmon_and_onset": "along b", "lowest_plasmon_eV": null, "interband_onset_eV": null, "reflectance_percent": {"450 nm": 65, "550 nm": 67, "633 nm": 66, "650 nm": 65}, "permittivity_at_633_nm": {"ε1": 3.4, "ε2": 47}, "interband_ε2": {"0.5 eV": 53, "0.75 eV": 30, "1 eV": 33, "1.25 eV": 40, "1.5 eV": 43, "2 eV": 46, "3 eV": 21, "5 eV": 5.9}, "colour_CIELAB": {"L*": 85, "a*": -1, "b*": 1, "C*": 1}, "sunlight_absorbed_by_an_opaque_piece_percent": 37, "daylight_through_a_10_nm_film_percent": 9, "width_of_hyperbolic_range_eV": 0.0, "absorption_of_a_small_sphere_in_water_um2_per_um3": {"400 to 700 nm": 8.4, "700 to 1350 nm": 2.6}, "mean_interband_ε2_from_800_to_2500_nm": 38}, "ground_state": {"method": "r²SCAN", "program": "dft", "energy_above_hull_meV_per_atom": 73, "magnetic_order": "antiferromagnetic"}, "notes_on_the_results": {"notes": ["The free electrons' plasma energy is 3.69 eV (4.1 along a, 4.3 along b and 2.4 along c). The plasmon is given for light polarised along b, where the crystal conducts best. That polarisation's ε₁ first rises through zero at 0.76 eV, but with an ε₂ of 38 that is too damped to count as a plasmon. That polarisation has no plasmon up to 24 eV.", "Up to 8 eV, the mean ε₂ of the transitions between bands has a local peak of 47 at 1.9 eV. For light polarised along b, the ε₂ of the transitions between bands is already over 1 at 0.3 eV, the lowest energy that is looked at, so no onset is given.", "At 633 nm, by axis, ε is 12 + 43i along a, 0.92 + 50i along b and −2.7 + 49i along c. Depending on the polarisation, it reflects 62% along a, 67% along b and 68% along c, a contrast of 5 points by the unrounded values.", "The absorption of a small sphere of it in water has no strong, clear peak between 0.5 and 5 eV, but rises to 91 μm² per μm³ by 5 eV. The sphere's plasmon needs ε₁ near −3.5 and a small ε₂.", "From 0.3 eV, the lowest energy that is looked at, to 0.76 eV, ε₁ is negative for one polarisation and positive for another, and that is the widest of several such stretches. But to count as hyperbolic it has to be larger in size than ε₂ in both, and no such range is 0.05 eV wide. Within that stretch it comes nearest at 0.66 eV, where ε is −14 + 37i along a, −13 + 44i along b and 15 + 42i along c."]}, "run_times": {"this_property": ["r²SCAN single point with independent-particle optics (8 atoms, 2,048 k-points, 1,024-point k-mesh for the optics, 144 bands, k·p interpolation between the k-points, spin-polarised): 2.8 min on 16 vCPUs (Intel Xeon)."]}}